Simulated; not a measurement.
{"formula": "C14H12Br2CoO6", "space_group": "C2/c", "property": "Bader charges", "method": {"name": "r²SCAN+rVV10, with Bader's analysis of the density", "program": "our DFT code", "known_error": "In our tests on over 100 crystals, our DFT code's and VASP's mean charges of an element differed by 0.01 e in the median, and by about 0.3 e at most, in perchlorates, where our DFT code's match a calculation with all the electrons."}, "notes": ["Sites are numbered by element in the order of the structure's list, and are given only where an element's atoms differ by 0.05 e or more.", "A Bader charge is not an oxidation state: in a salt it's usually smaller, and in an alloy it also counts how the atoms share the space.", "Our own script averages the atoms' charges, and gives any maximum of the density on a bond between two like atoms of a non-metal or metalloid to those atoms.", "The remaining notes are on the crystal's structure and ground state.", "Without a U, the gap in r²SCAN+rVV10 of a compound with moments on an open d shell can be several times too narrow.", "r²SCAN+rVV10 can choose the wrong magnetic order, or give one to a crystal that really has none."], "caution": "The crystal's structure or ground state is in some doubt; see the notes after the results.", "structure": {"cell": {"a": 29.37, "b": 4.564, "c": 11.573, "beta": 104.75}, "sites": [["Co", "4a", 0, 0, 0], ["H", "8f", -0.0018, 0.4193, 0.1522], ["H", "8f", 0.0434, 0.4561, 0.1149], ["H", "8f", 0.0746, 0.2429, 0.775], ["H", "8f", 0.1303, 0.433, 0.1403], ["H", "8f", 0.1395, 0.014, 0.2783], ["H", "8f", 0.1975, 0.3573, 0.0518], ["C", "8f", 0.0664, 0.1299, 0.8511], ["C", "8f", 0.095, 0.254, 0.5093], ["C", "8f", 0.0986, 0.0942, 0.4056], ["C", "8f", 0.1322, 0.4482, 0.5605], ["C", "8f", 0.1373, 0.1406, 0.3562], ["C", "8f", 0.1697, 0.4907, 0.5112], ["C", "8f", 0.1718, 0.3376, 0.4076], ["O", "8f", 0.0248, 0.3027, 0.1425], ["O", "8f", 0.031, 0.2126, 0.883], ["O", "8f", 0.0599, 0.2284, 0.5579], ["Br", "8f", 0.2233, 0.406, 0.3397]], "relaxed_in": "r²SCAN+rVV10", "starting_structure": "a measured one from the Crystallography Open Database"}, "values": {"mean_charges_e": {"Co": 1.46, "H": 0.26, "C": 0.21, "O": -1.23, "Br": -0.09}, "charges_of_unlike_sites_e": {"H1": 0.62, "H2": 0.63, "H3": 0.09, "H4": 0.06, "H5": 0.08, "H6": 0.09, "C1": 0.9, "C2": 0.76, "C3": -0.02, "C4": -0.04, "C5": 0.0, "C6": 0.0, "C7": -0.1}, "mean_basin_volumes_Å3": {"Co": 9.0, "H": 5.0, "C": 9.9, "O": 14.7, "Br": 37.2}}, "ground_state": {"method": "r²SCAN+rVV10", "program": "our DFT code", "energy_above_hull_meV_per_atom": 250, "magnetic_order": "ferromagnetic", "kind_of_order_is_decided_in_this_method": false}, "notes_on_the_results": {"notes": ["The remaining notes are on the crystal's structure and ground state.", "Its volume ends 5% smaller than in the measured structure from which it began. The calculation leaves out thermal and zero-point expansion.", "The magnetic order is undecided, since the lowest states are too close to rank with confidence."]}, "run_times": {"this_property": ["Our DFT code, r²SCAN+rVV10 single point with Bader charges (70 atoms, 80 k-points, spin-polarised): 4.4 min on 16 vCPUs (Intel Xeon)."]}}